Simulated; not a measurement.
{"formula": "Ca2MgIr2Al", "space_group": "Ibam", "property": "Bader charges", "method": {"name": "r²SCAN, with Bader's analysis of the density", "program": "our DFT code", "known_error": "In our tests on over 100 crystals, our DFT code's and VASP's mean charges of an element differed by 0.01 e in the median, and by about 0.3 e at most, in perchlorates, where our DFT code's match a calculation with all the electrons."}, "notes": ["A Bader charge is not an oxidation state: in a salt it's usually smaller, and in an alloy it also counts how the atoms share the space.", "Our own script averages the atoms' charges, and gives any maximum of the density on a bond between two like atoms of a non-metal or metalloid to those atoms.", "Electrons between the atoms, as in an electride, count as an atom's unless the density has a maximum there.", "The values leave out spin–orbit coupling."], "structure": {"cell": {"a": 5.888, "b": 14.327, "c": 5.882}, "sites": [["Ca", "8j", 0.2458, 0.175, 0], ["Mg", "4a", 0, 0, 0.25], ["Ir", "8j", 0.2253, 0.3938, 0], ["Al", "4b", 0.5, 0, 0.25]], "relaxed_in": "r²SCAN", "starting_structure": "a calculated one from the Alexandria database"}, "values": {"mean_charges_e": {"Ca": 1.33, "Mg": 1.52, "Ir": -3.03, "Al": 1.88}, "mean_basin_volumes_Å3": {"Ca": 14.7, "Mg": 6.0, "Ir": 40.9, "Al": 6.9}}, "ground_state": {"method": "r²SCAN", "program": "our DFT code", "energy_above_hull_meV_per_atom": 42, "magnetic_order": "none"}, "run_times": {"this_property": ["Our DFT code, r²SCAN single point with Bader charges (12 atoms, 432 k-points): 17 s on 16 vCPUs (AMD EPYC)."]}}